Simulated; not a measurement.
{"series": "A free film of Hf0.5Zr0.5O2, 6 layers of cations thick, with 4 in each, at its crystal's own lattice, doped with 1 × (2 In for Hf and 1 O vacancy) in the cell", "what_changes": "the phase and its face", "about": "These values are gathered from the members' own records, and the series may have further members that aren't given here. A pair of members is compared in the methods that have both. The methods disagree on it if two put it in opposite orders, each by more than any stated margin, and it's otherwise too close to tell if one is within that margin. Signs are counted likewise. A percentage is null where the mean size is within the margin. Agreement between methods doesn't show that they're right.", "quantities": [{"quantity": "the segregation energy from the middle to the top layer, in eV for each atom of the first-named dopant", "methods_and_checks": ["Single points, in VASP unless another code is named, on r²SCAN+rVV10 structures that the learned potential PET-MAD searched, at 0 K with static nuclei. One-shot HSE06 is HSE06's energy and levels on r²SCAN+rVV10's orbitals, without self-consistency. Each member is in the lowest form that was found to keep its phase and its dopants' depth, and their sites in those needn't be alike. r²SCAN+rVV10's segregation energies, against 4 estimated from annealed surfaces (Y in ZrO2 and Al2O3, Ca in MgO and Mg in Al2O3): 143% off on average (our mark is 50%), and 3 are too large in size; 4 of 4 have the right sign. This missed our marks. Their trends across dopants, and the solution energies, are unchecked. A search with twice the effort, from another seed, found a lower form, by over 0.05 eV a cell, in 3 of 35 of the dopants' depths that keep their phase. The largest gain was 1.05 eV a cell, or 70% of their mean solution energy."], "members": [{"member": "monoclinic (P2₁/c), (-111)", "note": "Its record lists doubts. With the dopants in the second layer, the O vacancy has ended at or partly at the top face, so the values there include its own segregation.", "r²SCAN+rVV10": -0.956, "r²SCAN": -0.889, "PBEsol": -0.89, "LDA": -0.971, "one-shot HSE06": -0.856}, {"member": "monoclinic (P2₁/c), (001)", "note": "Its record lists doubts. With the dopants in the second layer, the O vacancy has ended at or partly at the top face, so the values there include its own segregation.", "r²SCAN+rVV10": -0.834, "r²SCAN": -0.826, "PBEsol": -0.871, "LDA": -0.937, "one-shot HSE06": -0.897}, {"member": "polar orthorhombic (Pca2₁), (001), with 2 × (OH⁻ added on the polarisation's positive face and H⁺ added on its negative one)", "note": "Its record lists doubts. With the dopants in the middle, the bonds of a face's layer change by 0.48 Å, though the film passes our mark, so the values that count from it include that rearrangement. Its top is the polarisation's negative face.", "r²SCAN+rVV10": -0.488, "r²SCAN": -0.39, "PBEsol": -0.431, "LDA": -0.61, "one-shot HSE06": -0.37}, {"member": "polar orthorhombic (Pca2₁), (100)", "note": "Its record lists doubts. With the dopants in the middle, the bonds of a face's layer change by 0.35 Å, though the film passes our mark, so the values that count from it include that rearrangement.", "r²SCAN+rVV10": -0.634, "r²SCAN": -0.584, "PBEsol": -0.635, "LDA": -0.73, "one-shot HSE06": -0.618}, {"member": "tetragonal (P4₂/nmc), (101)", "note": "The film leaves its phase with the dopants in the top layer, so no value here counts from that. The undoped film may have such a lower form too, whether or not its own record has found one, so this doesn't show that the dopants cause it. With the dopants in the middle, the bonds of a face's layer change by 0.36 Å, though the film passes our mark, so the values that count from it include that rearrangement."}], "agreement": {"margin": 0.03, "all methods": {"on_each_member's_sign": {"agree": 4, "disagree": 0}, "on_each_pair's_order": {"agree": 5, "disagree": 1}}, "r²SCAN against r²SCAN+rVV10": {"on_each_member's_sign": {"agree": 4, "disagree": 0}, "on_each_pair's_order": {"agree": 6, "disagree": 0}, "mean_difference": 0.0557, "mean_absolute_difference_as_percent_of_the_mean_size": 7.7, "mean_absolute_difference_in_changes_between_members_as_percent_of_their_mean_size": 17.9}, "PBEsol against r²SCAN+rVV10": {"on_each_member's_sign": {"agree": 4, "disagree": 0}, "on_each_pair's_order": {"agree": 5, "disagree": 0, "too_close_to_tell": 1}, "mean_difference": 0.0212, "mean_absolute_difference_as_percent_of_the_mean_size": 5.5, "mean_absolute_difference_in_changes_between_members_as_percent_of_their_mean_size": 22.9}, "LDA against r²SCAN+rVV10": {"on_each_member's_sign": {"agree": 4, "disagree": 0}, "on_each_pair's_order": {"agree": 6, "disagree": 0}, "mean_difference": -0.084, "mean_absolute_difference_as_percent_of_the_mean_size": 11.5, "mean_absolute_difference_in_changes_between_members_as_percent_of_their_mean_size": 20.4}, "one-shot HSE06 against r²SCAN+rVV10": {"on_each_member's_sign": {"agree": 4, "disagree": 0}, "on_each_pair's_order": {"agree": 5, "disagree": 1}, "mean_difference": 0.0427, "mean_absolute_difference_as_percent_of_the_mean_size": 10.2, "mean_absolute_difference_in_changes_between_members_as_percent_of_their_mean_size": 39.1}}}, {"quantity": "the segregation energy from the middle to the second layer, in eV for each atom of the first-named dopant", "methods_and_checks": ["Single points, in VASP unless another code is named, on r²SCAN+rVV10 structures that the learned potential PET-MAD searched, at 0 K with static nuclei. One-shot HSE06 is HSE06's energy and levels on r²SCAN+rVV10's orbitals, without self-consistency. Each member is in the lowest form that was found to keep its phase and its dopants' depth, and their sites in those needn't be alike. r²SCAN+rVV10's segregation energies, against 4 estimated from annealed surfaces (Y in ZrO2 and Al2O3, Ca in MgO and Mg in Al2O3): 143% off on average (our mark is 50%), and 3 are too large in size; 4 of 4 have the right sign. This missed our marks. Their trends across dopants, and the solution energies, are unchecked. A search with twice the effort, from another seed, found a lower form, by over 0.05 eV a cell, in 3 of 35 of the dopants' depths that keep their phase. The largest gain was 1.05 eV a cell, or 70% of their mean solution energy."], "members": [{"member": "monoclinic (P2₁/c), (-111)", "note": "Its record lists doubts. With the dopants in the second layer, the O vacancy has ended at or partly at the top face, so the values there include its own segregation.", "r²SCAN+rVV10": -0.336, "r²SCAN": -0.272, "PBEsol": -0.264, "LDA": -0.354, "one-shot HSE06": -0.26}, {"member": "monoclinic (P2₁/c), (001)", "note": "Its record lists doubts. With the dopants in the second layer, the O vacancy has ended at or partly at the top face, so the values there include its own segregation.", "r²SCAN+rVV10": -0.286, "r²SCAN": -0.339, "PBEsol": -0.386, "LDA": -0.315, "one-shot HSE06": -0.438}, {"member": "polar orthorhombic (Pca2₁), (100)", "note": "Its record lists doubts. With the dopants in the middle, the bonds of a face's layer change by 0.35 Å, though the film passes our mark, so the values that count from it include that rearrangement.", "r²SCAN+rVV10": -0.092, "r²SCAN": -0.058, "PBEsol": -0.12, "LDA": -0.162, "one-shot HSE06": -0.09}, {"member": "tetragonal (P4₂/nmc), (101)", "note": "The film leaves its phase with the dopants in the top layer, so no value here counts from that. The undoped film may have such a lower form too, whether or not its own record has found one, so this doesn't show that the dopants cause it. With the dopants in the middle, the bonds of a face's layer change by 0.36 Å, though the film passes our mark, so the values that count from it include that rearrangement.", "r²SCAN+rVV10": -0.442, "r²SCAN": -0.435, "PBEsol": -0.417, "LDA": -0.442, "one-shot HSE06": -0.441}], "agreement": {"margin": 0.03, "all methods": {"on_each_member's_sign": {"agree": 4, "disagree": 0}, "on_each_pair's_order": {"agree": 4, "disagree": 1, "too_close_to_tell": 1}}, "r²SCAN against r²SCAN+rVV10": {"on_each_member's_sign": {"agree": 4, "disagree": 0}, "on_each_pair's_order": {"agree": 5, "disagree": 1}, "mean_difference": 0.013, "mean_absolute_difference_as_percent_of_the_mean_size": 13.7, "mean_absolute_difference_in_changes_between_members_as_percent_of_their_mean_size": 34.4}, "PBEsol against r²SCAN+rVV10": {"on_each_member's_sign": {"agree": 4, "disagree": 0}, "on_each_pair's_order": {"agree": 5, "disagree": 1}, "mean_difference": -0.00775, "mean_absolute_difference_as_percent_of_the_mean_size": 19.5, "mean_absolute_difference_in_changes_between_members_as_percent_of_their_mean_size": 51.7}, "LDA against r²SCAN+rVV10": {"on_each_member's_sign": {"agree": 4, "disagree": 0}, "on_each_pair's_order": {"agree": 6, "disagree": 0}, "mean_difference": -0.0292, "mean_absolute_difference_as_percent_of_the_mean_size": 10.1, "mean_absolute_difference_in_changes_between_members_as_percent_of_their_mean_size": 20.1}, "one-shot HSE06 against r²SCAN+rVV10": {"on_each_member's_sign": {"agree": 4, "disagree": 0}, "on_each_pair's_order": {"agree": 4, "disagree": 1, "too_close_to_tell": 1}, "mean_difference": -0.0183, "mean_absolute_difference_as_percent_of_the_mean_size": 20.0, "mean_absolute_difference_in_changes_between_members_as_percent_of_their_mean_size": 62.3}}}, {"quantity": "the segregation energy from the second to the top layer, in eV for each atom of the first-named dopant", "methods_and_checks": ["Single points, in VASP unless another code is named, on r²SCAN+rVV10 structures that the learned potential PET-MAD searched, at 0 K with static nuclei. One-shot HSE06 is HSE06's energy and levels on r²SCAN+rVV10's orbitals, without self-consistency. Each member is in the lowest form that was found to keep its phase and its dopants' depth, and their sites in those needn't be alike. r²SCAN+rVV10's segregation energies, against 4 estimated from annealed surfaces (Y in ZrO2 and Al2O3, Ca in MgO and Mg in Al2O3): 143% off on average (our mark is 50%), and 3 are too large in size; 4 of 4 have the right sign. This missed our marks. Their trends across dopants, and the solution energies, are unchecked. A search with twice the effort, from another seed, found a lower form, by over 0.05 eV a cell, in 3 of 35 of the dopants' depths that keep their phase. The largest gain was 1.05 eV a cell, or 70% of their mean solution energy."], "members": [{"member": "monoclinic (P2₁/c), (-111)", "note": "Its record lists doubts. With the dopants in the second layer, the O vacancy has ended at or partly at the top face, so the values there include its own segregation.", "r²SCAN+rVV10": -0.62, "r²SCAN": -0.618, "PBEsol": -0.626, "LDA": -0.616, "one-shot HSE06": -0.596}, {"member": "monoclinic (P2₁/c), (001)", "note": "Its record lists doubts. With the dopants in the second layer, the O vacancy has ended at or partly at the top face, so the values there include its own segregation.", "r²SCAN+rVV10": -0.548, "r²SCAN": -0.488, "PBEsol": -0.485, "LDA": -0.622, "one-shot HSE06": -0.459}, {"member": "polar orthorhombic (Pca2₁), (100)", "note": "Its record lists doubts. With the dopants in the middle, the bonds of a face's layer change by 0.35 Å, though the film passes our mark, so the values that count from it include that rearrangement.", "r²SCAN+rVV10": -0.542, "r²SCAN": -0.526, "PBEsol": -0.515, "LDA": -0.568, "one-shot HSE06": -0.527}, {"member": "tetragonal (P4₂/nmc), (101)", "note": "The film leaves its phase with the dopants in the top layer, so no value here counts from that. The undoped film may have such a lower form too, whether or not its own record has found one, so this doesn't show that the dopants cause it. With the dopants in the middle, the bonds of a face's layer change by 0.36 Å, though the film passes our mark, so the values that count from it include that rearrangement."}], "agreement": {"margin": 0.03, "all methods": {"on_each_member's_sign": {"agree": 3, "disagree": 0}, "on_each_pair's_order": {"agree": 1, "disagree": 1, "too_close_to_tell": 1}}, "r²SCAN against r²SCAN+rVV10": {"on_each_member's_sign": {"agree": 3, "disagree": 0}, "on_each_pair's_order": {"agree": 2, "disagree": 0, "too_close_to_tell": 1}, "mean_difference": 0.026, "mean_absolute_difference_as_percent_of_the_mean_size": 4.6, "mean_absolute_difference_in_changes_between_members_as_percent_of_their_mean_size": 74.4}, "PBEsol against r²SCAN+rVV10": {"on_each_member's_sign": {"agree": 3, "disagree": 0}, "on_each_pair's_order": {"agree": 2, "disagree": 0, "too_close_to_tell": 1}, "mean_difference": 0.028, "mean_absolute_difference_as_percent_of_the_mean_size": 5.6, "mean_absolute_difference_in_changes_between_members_as_percent_of_their_mean_size": 88.5}, "LDA against r²SCAN+rVV10": {"on_each_member's_sign": {"agree": 3, "disagree": 0}, "on_each_pair's_order": {"agree": 1, "disagree": 0, "too_close_to_tell": 2}, "mean_difference": -0.032, "mean_absolute_difference_as_percent_of_the_mean_size": 6.1, "mean_absolute_difference_in_changes_between_members_as_percent_of_their_mean_size": 100.0}, "one-shot HSE06 against r²SCAN+rVV10": {"on_each_member's_sign": {"agree": 3, "disagree": 0}, "on_each_pair's_order": {"agree": 2, "disagree": 0, "too_close_to_tell": 1}, "mean_difference": 0.0427, "mean_absolute_difference_as_percent_of_the_mean_size": 7.5, "mean_absolute_difference_in_changes_between_members_as_percent_of_their_mean_size": 94.9}}}, {"quantity": "the solution energy in the middle, against the dopants' and the host's own compounds, in eV for each atom of the first-named dopant", "methods_and_checks": ["Single points, in VASP unless another code is named, on r²SCAN+rVV10 structures that the learned potential PET-MAD searched, at 0 K with static nuclei. One-shot HSE06 is HSE06's energy and levels on r²SCAN+rVV10's orbitals, without self-consistency. Each member is in the lowest form that was found to keep its phase and its dopants' depth, and their sites in those needn't be alike. r²SCAN+rVV10's segregation energies, against 4 estimated from annealed surfaces (Y in ZrO2 and Al2O3, Ca in MgO and Mg in Al2O3): 143% off on average (our mark is 50%), and 3 are too large in size; 4 of 4 have the right sign. This missed our marks. Their trends across dopants, and the solution energies, are unchecked. A search with twice the effort, from another seed, found a lower form, by over 0.05 eV a cell, in 3 of 35 of the dopants' depths that keep their phase. The largest gain was 1.05 eV a cell, or 70% of their mean solution energy."], "members": [{"member": "monoclinic (P2₁/c), (-111)", "note": "Its record lists doubts. With the dopants in the second layer, the O vacancy has ended at or partly at the top face, so the values there include its own segregation.", "r²SCAN+rVV10": 1.047, "r²SCAN": 1.004, "PBEsol": 0.993, "LDA": 1.043, "one-shot HSE06": 0.981}, {"member": "monoclinic (P2₁/c), (001)", "note": "Its record lists doubts. With the dopants in the second layer, the O vacancy has ended at or partly at the top face, so the values there include its own segregation.", "r²SCAN+rVV10": 0.833, "r²SCAN": 0.869, "PBEsol": 0.846, "LDA": 0.817, "one-shot HSE06": 0.899}, {"member": "polar orthorhombic (Pca2₁), (001), with 2 × (OH⁻ added on the polarisation's positive face and H⁺ added on its negative one)", "note": "Its record lists doubts. With the dopants in the middle, the bonds of a face's layer change by 0.48 Å, though the film passes our mark, so the values that count from it include that rearrangement. Its top is the polarisation's negative face.", "r²SCAN+rVV10": 0.252, "r²SCAN": 0.203, "PBEsol": 0.204, "LDA": 0.262, "one-shot HSE06": 0.158}, {"member": "polar orthorhombic (Pca2₁), (100)", "note": "Its record lists doubts. With the dopants in the middle, the bonds of a face's layer change by 0.35 Å, though the film passes our mark, so the values that count from it include that rearrangement.", "r²SCAN+rVV10": 0.797, "r²SCAN": 0.781, "PBEsol": 0.745, "LDA": 0.739, "one-shot HSE06": 0.763}, {"member": "tetragonal (P4₂/nmc), (101)", "note": "The film leaves its phase with the dopants in the top layer, so no value here counts from that. The undoped film may have such a lower form too, whether or not its own record has found one, so this doesn't show that the dopants cause it. With the dopants in the middle, the bonds of a face's layer change by 0.36 Å, though the film passes our mark, so the values that count from it include that rearrangement.", "r²SCAN+rVV10": 0.579, "r²SCAN": 0.528, "PBEsol": 0.576, "LDA": 0.664, "one-shot HSE06": 0.517}], "agreement": {"margin": 0.03, "all methods": {"on_each_member's_sign": {"agree": 5, "disagree": 0}, "on_each_pair's_order": {"agree": 10, "disagree": 0}}, "r²SCAN against r²SCAN+rVV10": {"on_each_member's_sign": {"agree": 5, "disagree": 0}, "on_each_pair's_order": {"agree": 10, "disagree": 0}, "mean_difference": -0.0246, "mean_absolute_difference_as_percent_of_the_mean_size": 5.6, "mean_absolute_difference_in_changes_between_members_as_percent_of_their_mean_size": 11.2}, "PBEsol against r²SCAN+rVV10": {"on_each_member's_sign": {"agree": 5, "disagree": 0}, "on_each_pair's_order": {"agree": 10, "disagree": 0}, "mean_difference": -0.0288, "mean_absolute_difference_as_percent_of_the_mean_size": 4.8, "mean_absolute_difference_in_changes_between_members_as_percent_of_their_mean_size": 9.9}, "LDA against r²SCAN+rVV10": {"on_each_member's_sign": {"agree": 5, "disagree": 0}, "on_each_pair's_order": {"agree": 10, "disagree": 0}, "mean_difference": 0.0034, "mean_absolute_difference_as_percent_of_the_mean_size": 4.9, "mean_absolute_difference_in_changes_between_members_as_percent_of_their_mean_size": 16.9}, "one-shot HSE06 against r²SCAN+rVV10": {"on_each_member's_sign": {"agree": 5, "disagree": 0}, "on_each_pair's_order": {"agree": 10, "disagree": 0}, "mean_difference": -0.038, "mean_absolute_difference_as_percent_of_the_mean_size": 9.2, "mean_absolute_difference_in_changes_between_members_as_percent_of_their_mean_size": 19.1}}}, {"quantity": "the solution energy in the top layer, against the dopants' and the host's own compounds, in eV for each atom of the first-named dopant", "methods_and_checks": ["Single points, in VASP unless another code is named, on r²SCAN+rVV10 structures that the learned potential PET-MAD searched, at 0 K with static nuclei. One-shot HSE06 is HSE06's energy and levels on r²SCAN+rVV10's orbitals, without self-consistency. Each member is in the lowest form that was found to keep its phase and its dopants' depth, and their sites in those needn't be alike. r²SCAN+rVV10's segregation energies, against 4 estimated from annealed surfaces (Y in ZrO2 and Al2O3, Ca in MgO and Mg in Al2O3): 143% off on average (our mark is 50%), and 3 are too large in size; 4 of 4 have the right sign. This missed our marks. Their trends across dopants, and the solution energies, are unchecked. A search with twice the effort, from another seed, found a lower form, by over 0.05 eV a cell, in 3 of 35 of the dopants' depths that keep their phase. The largest gain was 1.05 eV a cell, or 70% of their mean solution energy."], "members": [{"member": "monoclinic (P2₁/c), (-111)", "note": "Its record lists doubts. With the dopants in the second layer, the O vacancy has ended at or partly at the top face, so the values there include its own segregation.", "r²SCAN+rVV10": 0.091, "r²SCAN": 0.115, "PBEsol": 0.103, "LDA": 0.072, "one-shot HSE06": 0.125}, {"member": "monoclinic (P2₁/c), (001)", "note": "Its record lists doubts. With the dopants in the second layer, the O vacancy has ended at or partly at the top face, so the values there include its own segregation.", "r²SCAN+rVV10": 0.0, "r²SCAN": 0.043, "PBEsol": -0.025, "LDA": -0.12, "one-shot HSE06": 0.002}, {"member": "polar orthorhombic (Pca2₁), (001), with 2 × (OH⁻ added on the polarisation's positive face and H⁺ added on its negative one)", "note": "Its record lists doubts. With the dopants in the middle, the bonds of a face's layer change by 0.48 Å, though the film passes our mark, so the values that count from it include that rearrangement. Its top is the polarisation's negative face.", "r²SCAN+rVV10": -0.236, "r²SCAN": -0.187, "PBEsol": -0.228, "LDA": -0.348, "one-shot HSE06": -0.213}, {"member": "polar orthorhombic (Pca2₁), (100)", "note": "Its record lists doubts. With the dopants in the middle, the bonds of a face's layer change by 0.35 Å, though the film passes our mark, so the values that count from it include that rearrangement.", "r²SCAN+rVV10": 0.163, "r²SCAN": 0.197, "PBEsol": 0.11, "LDA": 0.009, "one-shot HSE06": 0.145}, {"member": "tetragonal (P4₂/nmc), (101)", "note": "The film leaves its phase with the dopants in the top layer, so no value here counts from that. The undoped film may have such a lower form too, whether or not its own record has found one, so this doesn't show that the dopants cause it. With the dopants in the middle, the bonds of a face's layer change by 0.36 Å, though the film passes our mark, so the values that count from it include that rearrangement."}], "agreement": {"margin": 0.03, "all methods": {"on_each_member's_sign": {"agree": 2, "disagree": 1, "too_close_to_tell": 1}, "on_each_pair's_order": {"agree": 5, "disagree": 1}}, "r²SCAN against r²SCAN+rVV10": {"on_each_member's_sign": {"agree": 3, "disagree": 0, "too_close_to_tell": 1}, "on_each_pair's_order": {"agree": 6, "disagree": 0}, "mean_difference": 0.0375, "mean_absolute_difference_as_percent_of_the_mean_size": 30.6, "mean_absolute_difference_in_changes_between_members_as_percent_of_their_mean_size": 6.5}, "PBEsol against r²SCAN+rVV10": {"on_each_member's_sign": {"agree": 3, "disagree": 0, "too_close_to_tell": 1}, "on_each_pair's_order": {"agree": 5, "disagree": 0, "too_close_to_tell": 1}, "mean_difference": -0.0145, "mean_absolute_difference_as_percent_of_the_mean_size": 20.0, "mean_absolute_difference_in_changes_between_members_as_percent_of_their_mean_size": 17.7}, "LDA against r²SCAN+rVV10": {"on_each_member's_sign": {"agree": 2, "disagree": 0, "too_close_to_tell": 2}, "on_each_pair's_order": {"agree": 5, "disagree": 1}, "mean_difference": -0.101, "mean_absolute_difference_as_percent_of_the_mean_size": 82.7, "mean_absolute_difference_in_changes_between_members_as_percent_of_their_mean_size": 32.1}, "one-shot HSE06 against r²SCAN+rVV10": {"on_each_member's_sign": {"agree": 3, "disagree": 0, "too_close_to_tell": 1}, "on_each_pair's_order": {"agree": 5, "disagree": 0, "too_close_to_tell": 1}, "mean_difference": 0.0102, "mean_absolute_difference_as_percent_of_the_mean_size": 15.7, "mean_absolute_difference_in_changes_between_members_as_percent_of_their_mean_size": 13.7}}}, {"quantity": "the change in the top's vacuum level over the bottom's, with the dopants in the top layer, in eV", "methods_and_checks": [{"for": ["monoclinic (P2₁/c), (-111)", "monoclinic (P2₁/c), (001)", "polar orthorhombic (Pca2₁), (100)", "tetragonal (P4₂/nmc), (101)"], "about": "Single points, in VASP unless another code is named, on r²SCAN+rVV10 structures that the learned potential PET-MAD searched, at 0 K with static nuclei. One-shot HSE06 is HSE06's energy and levels on r²SCAN+rVV10's orbitals, without self-consistency. Each member is in the lowest form that was found to keep its phase and its dopants' depth, and their sites in those needn't be alike. It hasn't been checked against measurements. A search with twice the effort, from another seed, found a lower form, by over 0.05 eV a cell, in 3 of 35 of the dopants' depths that keep their phase. The largest gain was 1.05 eV a cell, or 70% of their mean solution energy. A doped film often has several nearly tied forms, and which is lowest can change the vacuum's step by 1 eV, or as much as its whole size."}, {"for": ["polar orthorhombic (Pca2₁), (001), with 2 × (OH⁻ added on the polarisation's positive face and H⁺ added on its negative one)"], "about": "Single points, in VASP unless another code is named, on r²SCAN+rVV10 structures that the learned potential PET-MAD searched, at 0 K with static nuclei. One-shot HSE06 is HSE06's energy and levels on r²SCAN+rVV10's orbitals, without self-consistency. Each member is in the lowest form that was found to keep its phase and its dopants' depth, and their sites in those needn't be alike. It hasn't been checked against measurements. A search with twice the effort, from another seed, found a lower form, by over 0.05 eV a cell, in 3 of 35 of the dopants' depths that keep their phase. The largest gain was 1.05 eV a cell, or 70% of their mean solution energy. With hydrogen on the faces, the levels depend on which of several nearly tied arrangements is lowest. In 33 of our first 94 watered films with several forms, those within 0.1 eV of each other differed by over 0.5 eV in the vacuum's step, and by up to 1.9 eV, or 30% of an ionisation energy. A doped film often has several nearly tied forms, and which is lowest can change the vacuum's step by 1 eV, or as much as its whole size."}], "members": [{"member": "monoclinic (P2₁/c), (-111)", "note": "Its record lists doubts. With the dopants in the second layer, the O vacancy has ended at or partly at the top face, so the values there include its own segregation.", "r²SCAN+rVV10": -0.57, "r²SCAN": -0.57, "PBEsol": -0.51, "LDA": -0.52}, {"member": "monoclinic (P2₁/c), (001)", "note": "Its record lists doubts. With the dopants in the second layer, the O vacancy has ended at or partly at the top face, so the values there include its own segregation. ", "r²SCAN+rVV10": -0.06, "r²SCAN": -0.06, "PBEsol": -0.05, "LDA": -0.03}, {"member": "polar orthorhombic (Pca2₁), (001), with 2 × (OH⁻ added on the polarisation's positive face and H⁺ added on its negative one)", "note": "Its record lists doubts. With the dopants in the middle, the bonds of a face's layer change by 0.48 Å, though the film passes our mark, so the values that count from it include that rearrangement. Its top is the polarisation's negative face.", "r²SCAN+rVV10": 0.04, "r²SCAN": 0.04, "PBEsol": 0.07, "LDA": 0.08}, {"member": "polar orthorhombic (Pca2₁), (100)", "note": "Its record lists doubts. With the dopants in the middle, the bonds of a face's layer change by 0.35 Å, though the film passes our mark, so the values that count from it include that rearrangement.", "r²SCAN+rVV10": -0.17, "r²SCAN": -0.17, "PBEsol": -0.14, "LDA": -0.14}, {"member": "tetragonal (P4₂/nmc), (101)", "note": "The film leaves its phase with the dopants in the top layer, so no value here counts from that. The undoped film may have such a lower form too, whether or not its own record has found one, so this doesn't show that the dopants cause it. With the dopants in the middle, the bonds of a face's layer change by 0.36 Å, though the film passes our mark, so the values that count from it include that rearrangement."}], "agreement": {"margin": 0.05, "all methods": {"on_each_member's_sign": {"agree": 2, "disagree": 0, "too_close_to_tell": 2}, "on_each_pair's_order": {"agree": 6, "disagree": 0}}, "r²SCAN against r²SCAN+rVV10": {"on_each_member's_sign": {"agree": 3, "disagree": 0, "too_close_to_tell": 1}, "on_each_pair's_order": {"agree": 6, "disagree": 0}, "mean_difference": 0.0, "mean_absolute_difference_as_percent_of_the_mean_size": 0.0, "mean_absolute_difference_in_changes_between_members_as_percent_of_their_mean_size": 0.0}, "PBEsol against r²SCAN+rVV10": {"on_each_member's_sign": {"agree": 2, "disagree": 0, "too_close_to_tell": 2}, "on_each_pair's_order": {"agree": 6, "disagree": 0}, "mean_difference": 0.0325, "mean_absolute_difference_as_percent_of_the_mean_size": 15.5, "mean_absolute_difference_in_changes_between_members_as_percent_of_their_mean_size": 7.7}, "LDA against r²SCAN+rVV10": {"on_each_member's_sign": {"agree": 2, "disagree": 0, "too_close_to_tell": 2}, "on_each_pair's_order": {"agree": 6, "disagree": 0}, "mean_difference": 0.0375, "mean_absolute_difference_as_percent_of_the_mean_size": 17.9, "mean_absolute_difference_in_changes_between_members_as_percent_of_their_mean_size": 3.6}}}]}